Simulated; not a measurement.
{"formula": "Cu2CdGeSe2S2", "space_group": "Fmm2", "property": "point defect", "of": {"defect": "Ge vacancy"}, "method": {"name": "r²SCAN supercell at one k-point, searched from several starting structures in PBEsol, corrected for its size, and set against HSE06's band edges", "program": "VASP 6.6.1, with our DFT code for the band edges and the permittivity, and pydefect 0.10.1 for the correction"}, "notes": ["Charges from +2 to −4 were calculated, in a supercell of 48 atoms whose images lie 10.4 Å apart. There, at one mean-value k-point, away from Γ, VASP relaxed 44 defect structures with PBEsol, and then, with r²SCAN, the best at each charge that the defect held. A relaxation stops, often at its first step in the second functional, once it is predicted to gain under 4 meV more in the first or 8 meV in the second, and that gain is counted. One that runs out of steps may have up to 50 meV left. The size correction (after Kumagai and Oba) uses a static permittivity of 11.3 to 11.8 by axis, from our DFT code's perturbation theory with r²SCAN. That functional gives this crystal a direct gap of only 0.48 eV, so the permittivity is a rough one, from a coarse k-mesh that avoids the points of high symmetry.", "At a charge of −2 or above, the vacancy's holes can bond the anions around it in many ways. So further starting structures brought those anions together, or moved one towards the empty site. The most promising new structures, if any, were also relaxed in r²SCAN, and count where it finds them clearly lower. A still lower one isn't ruled out.", "The remaining notes are on the crystal's structure and ground state.", "r²SCAN puts Cu's and Ag's filled d levels too high, so such a compound's gap is typically 0.6 to 1.1 eV too narrow, and can close."], "structure": {"cell": {"a": 7.944, "b": 7.976, "c": 10.792}, "sites": [["Cu", "8b", 0.25, 0.25, 0], ["Cd", "4a", 0, 0, 0.228], ["Ge", "4a", 0, 0, 0.7329], ["Se", "8c", 0, 0.2324, 0.8714], ["S", "8d", 0.2248, 0, 0.6024]], "relaxed_in": "r²SCAN", "starting_structure": "a calculated one from the Open Quantum Materials Database"}, "values": {"host_band_gap_eV": 1.22, "stable_charges": null, "transition_levels": [{"charges": "+2/+1", "above_valence_band_eV": 0.44, "below_conduction_band_eV": 0.78}, {"charges": "+1/0", "above_valence_band_eV": null, "below_conduction_band_eV": null}, {"charges": "0/-1", "above_valence_band_eV": null, "below_conduction_band_eV": null}, {"charges": "-1/-3", "above_valence_band_eV": null, "below_conduction_band_eV": null}], "formation_energy_with_fermi_level_at_valence_band_top_eV": {"+2": 2.68, "+1": 3.12, "0": null, "-1": null, "-2": 5.21, "-3": 6.06, "-4": 7.97}, "formation_energy_with_fermi_level_in_mid_gap_eV": null, "growth_for_these_energies": {"favours_the_defect": "most", "chemical_potentials_from_elements_at_0_K_eV": {"Ge": 0.0}, "in_equilibrium_with": ["the phases into which the crystal would decompose, in its place", "elemental Ge"]}, "unpaired_electrons": {"+2": 0, "+1": 1, "0": 0, "-1": 1, "-3": 1}, "capture_of_a_carrier": {"charge_before": 2, "captures": "electron", "zero_phonon_line_eV": 0.78, "relaxation_energy_eV": 0.28, "mean_phonon_energy_meV": 23, "huang_rhys_factor": 12.5, "classical_barrier_to_nonradiative_capture_eV": 0.21, "emission_peak_if_radiative_eV": 0.49, "emission_width_at_300_K_eV": 0.29}}, "ground_state": {"method": "r²SCAN", "program": "our DFT code", "energy_above_hull_meV_per_atom": 16, "magnetic_order": "none"}, "notes_on_the_results": {"notes": ["Aligned by the mean electrostatic potential, HSE06's valence-band top lies 0.59 eV below r²SCAN's, and its conduction-band bottom 0.14 eV above r²SCAN's, whose gap is 0.49 eV with the supercell's settings. Unless it is said below, a deep level stays put while those edges move, so its depth changes by that edge's shift.", "At a charge of −3, with one unpaired electron and 44% of the atoms' spin on two Se and one Cu, its 2 nearest S (at first 2.27 Å away) move by under 0.05 Å on average, and its 2 nearest Se (at first 2.38 Å away) move about 0.15 Å inwards. At a charge of −1, with one unpaired electron and 57% of the atoms' spin on one Se and three Cu, its 2 nearest S (at first 2.27 Å away) move by up to 0.4 Å inwards, and its 2 nearest Se (at first 2.38 Å away) move by up to 0.7 Å inwards, and one S and one Se have formed a bond of 2.32 Å. At a charge of +1, with one unpaired electron and 66% of the atoms' spin on two Se and two S, one Se atom nearby moves 2.4 Å, into the empty site, and then has 2 S at 2.40 Å and 1 Se at 2.57 Å. At a charge of +2, one Se atom nearby moves 2.3 Å, into the empty site, and then has 2 S at 2.33 Å and 1 Se at 2.48 Å.", "These energies put the crystal 16 meV per atom above its competing phases of other formulas, which is within the functional's error, so it is taken as level with them, which narrows the chemical potentials' range or fixes them.", "At a charge of +2 the defect can capture an electron from the conduction-band bottom, which frees 0.78 eV. The atoms then move, by 3.7 amu^½ Å in mass-weighted distance, and give 0.28 eV to phonons, so the emission peaks at 0.49 eV. Of that relaxation, 0.07 eV is the correction for the cell's size, mostly for the ions' polarisation beyond it. The motion and its forces are only those within the cell. By the forces that set off that motion, the phonons' mean energy is 23 meV, and so the Huang–Rhys factor is 13. That makes the band 0.19 eV wide at half its height in the cold, and 0.29 eV at 300 K. The two states' parabolas cross 0.21 eV up, which is the classical barrier to capture without light. Any error in HSE06's gap passes into these energies. Stiff modes rule the phonons' mean energy, so the Huang–Rhys factor is a lower bound. In our tests in GaN, this method's emission peaks were 0.15 to 0.9 eV too low.", "The closed shell at a charge of 0 came out unstable beside a stable open one, from whose structure it wasn't started. So a lower form or spin of it may have been missed, and its energy and levels aren't settled. That charge may be the lowest in mid-gap, so the energy there isn't settled. The closed shell at a charge of −4 didn't come out stable, but may be, since in r²SCAN the size correction and the valence-band top's move to HSE06's come to over two thirds of its level's height.", "These numbers aren't settled, and are only for information. The charges that came out stable are +2, +1, −1 and −3. With the Fermi level at the valence-band top, the formation energy came out at 3.94 eV at a charge of 0 and 4.19 eV at −1. Counted from the valence-band top, the runs put the level (+1/−1) at 0.53 eV and the level (−1/−3) at 0.94 eV. In mid-gap the formation energy came out at 3.58 eV.", "The energy at a charge of −1 and the levels beside it aren't settled, since they turn on whether one of its orbitals shifts with a band edge from r²SCAN to HSE06. The size correction reaches 3.3 eV, so the energy at a charge of −3 and −4 is less sure. The level (+2/+1) lies inside r²SCAN's own valence band, and would leave the gap if it moved with that edge to HSE06's. Its structure at a charge of 0 isn't described here, and may differ by bonds that are broken or made. At a charge of +1 and +2 it has in effect become Se on Ge's site beside a vacancy of Se. No barrier to that change was calculated, so a plain vacancy may persist, with other levels. Only the nearest neighbours are listed, so longer bonds may be left out."], "on_the_method": {"known_error": "This sort of defect wasn't checked systematically, but donors' levels deeper than 0.1 eV were 0.4 eV from measured ones on average, and anion vacancies' 0.6 eV; formation energies were 0.5 eV off for Schottky and Frenkel pairs, nearly all in halides, and a like calculation of neutral oxygen vacancies was 0.8 eV off."}}, "run_times": {"this_property": ["Our DFT code, r²SCAN single point (8 atoms, 4×4×4 k-mesh): 10 s on 4 vCPUs (Intel Xeon).", "Our DFT code, HSE06 single point with band energies (8 atoms, 5×5×5 k-mesh, bands at 2 k-points): 1.7 min on 16 vCPUs (Intel Xeon).", "Our DFT code, r²SCAN single point with band energies (8 atoms, 5×5×5 k-mesh, bands at 4 k-points): 13 s on 4 vCPUs (Intel Xeon).", "Our DFT code, r²SCAN DFPT permittivity and Born charges with their ground state (8 atoms, 4×4×4 k-mesh): 14 min on 4 vCPUs (Intel Xeon).", "Our DFT code, r²SCAN DFPT Γ-point phonons with their ground state (8 atoms, 4×4×4 k-mesh): 67 s on 16 vCPUs (Intel Xeon).", "pydefect, finite-size charge corrections, 44 runs: 2 to 3 s each on 4 vCPUs, summing to 90 s.", "Its runs, timed or not, include those on the perfect crystal, and any on an element, but not those behind its hull of competing phases."]}}